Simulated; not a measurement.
{"formula": "Zr3FeCo8", "space_group": "R3m", "property": "electric field gradients and quadrupole couplings", "method": {"name": "r²SCAN", "program": "dft", "known_error": "In our tests on 74 crystals, none a known magnet or with a U, 83 quadrupole couplings lay typically 10% from the measured ones, but small ones can be far off, and in four salts with nearly degenerate d orbitals Fe's Mössbauer splittings were mostly 1.6 to 3 times too large."}, "notes": ["The gradients are for atoms at rest. Vzz is the tensor's principal value of largest size. A coupling is the size of eQVzz/h, for the isotope's tabulated quadrupole moment Q (Stone, IAEA, INDC(NDS)-0833, 2021). A site's number counts its element's sites in the structure's order.", "The gradients are those of the magnetic state, whose order, uneven filling of the orbitals or slight distortion can give a site a gradient or an asymmetry that the structure's symmetry forbids. Where it makes a site's atoms differ, the largest is given. An NQR line leaves out the hyperfine field of that order, which would split it.", "The remaining notes are on the crystal's structure and ground state.", "r²SCAN puts the magnetic metals Cr, Fe and Co too low in energy beside many of their compounds, so one that has been made can seem unstable, most of all where that element is among its competing phases.", "r²SCAN can give a metal moments that are too large, or that the real one lacks, and can choose the wrong order."], "caution": "Some of these results are doubtful; see the notes after them.", "values": {"sites": {"Zr1": {"Vzz_1e21_V_per_m2": 1.38, "asymmetry": 0.0, "isotope": "91Zr", "quadrupole_coupling_size_MHz": 5.88, "highest_NQR_line_MHz": 1.77}, "Zr2": {"Vzz_1e21_V_per_m2": -0.89, "asymmetry": 0.0, "isotope": "91Zr", "quadrupole_coupling_size_MHz": 3.77, "highest_NQR_line_MHz": 1.13}, "Zr3": {"Vzz_1e21_V_per_m2": -0.51, "asymmetry": 0.0, "isotope": "91Zr", "quadrupole_coupling_size_MHz": 2.18, "highest_NQR_line_MHz": 0.655}, "Fe": {"Vzz_1e21_V_per_m2": -1.89, "asymmetry": 0.0}, "Co1": {"Vzz_1e21_V_per_m2": -5.71, "asymmetry": 0.0, "Vzz_axis": "along c", "isotope": "59Co", "quadrupole_coupling_size_MHz": 58.0, "highest_NQR_line_MHz": 12.4}, "Co2": {"Vzz_1e21_V_per_m2": -5.0, "asymmetry": 0.0, "Vzz_axis": "along c", "isotope": "59Co", "quadrupole_coupling_size_MHz": 50.8, "highest_NQR_line_MHz": 10.9}, "Co3": {"Vzz_1e21_V_per_m2": -5.05, "asymmetry": 0.37, "Vzz_axis": "at 33° to its shortest bond (to Co)", "isotope": "59Co", "quadrupole_coupling_size_MHz": 51.3, "highest_NQR_line_MHz": 10.8}, "Co4": {"Vzz_1e21_V_per_m2": -5.58, "asymmetry": 0.26, "Vzz_axis": "at 39° to its shortest bond (to Co)", "isotope": "59Co", "quadrupole_coupling_size_MHz": 56.7, "highest_NQR_line_MHz": 12.1}}}, "structure": {"cell": {"a": 4.836, "c": 23.772}, "sites": [["Zr", "3a", 0, 0, 0], ["Zr", "3a", 0, 0, 0.1279], ["Zr", "3a", 0, 0, 0.5112], ["Fe", "3a", 0, 0, 0.6317], ["Co", "3a", 0, 0, 0.3164], ["Co", "3a", 0, 0, 0.8161], ["Co", "9b", 0.1674, 0.8326, 0.3989], ["Co", "9b", 0.1659, 0.8341, 0.9011]], "relaxed_in": "r²SCAN", "starting_structure": "a calculated one, made by putting other elements into a structure from the Materials Project or the Crystallography Open Database and relaxing it with the learned potential PET-OMat"}, "ground_state": {"method": "r²SCAN", "program": "dft", "energy_above_hull_meV_per_atom": 53, "magnetic_order": "ferromagnetic"}, "notes_on_the_results": {"notes": ["By Löwdin's projections, Co1's d orbitals hold 7.77 electrons, and dxy + dx²−y² − (dxz + dyz)/2 − dz² is −0.04, with z along the axis of Vzz; Co3's d orbitals hold 7.79 electrons, and dxy + dx²−y² − (dxz + dyz)/2 − dz² is −0.02, with z along the axis of Vzz; Co4's d orbitals hold 7.79 electrons, and dxy + dx²−y² − (dxz + dyz)/2 − dz² is −0.02, with z along the axis of Vzz. These counts move charge from anions to cations, so they compare only between sites with like neighbours, and to about 0.03 electron. A positive imbalance makes Vzz more positive, but uneven p orbitals, which aren't counted, often outweigh it.", "At Zr1, Zr2, Zr3 and Fe, a coarser mesh of k-points may change the gradient by up to a quarter, or by 0.04 × 10²¹ V/m² where it is small."]}, "run_times": {"this_property": ["r²SCAN single point with electric field gradients, 2 runs (12 atoms, spin-polarised): 62 s (500 k-points) and 2.1 min (1,323 k-points) on 16 vCPUs (AMD EPYC).", "r²SCAN single point (12 atoms, 784 k-points, spin-polarised): 1.9 min on 16 vCPUs (AMD EPYC).", "Together these used 81 vCPU-minutes."]}}